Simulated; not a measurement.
{"film": "amorphous In–Ga oxide (In:Ga = 1:5)", "defect": "an oxygen vacancy", "series": "Oxygen vacancies in amorphous In–Ga oxide (In:Ga = 1:5), from site to site", "method": "Plane-wave PAW DFT in our DFT code, at the one k-point (¼, ¼, ¼) and at the film's own fixed lattice. r²SCAN found the structures, with the middle of a smooth cutoff at 330 eV in the searches and then at 540 eV. HSE06, DD-PBE0 and HISS are single points at those structures, at 510 eV. DD-PBE0 has 1/ε∞ = 0.298 of exact exchange, by the film's calculated ε∞, and HISS is a double range-separated hybrid. An even number of electrons was relaxed without spin, and then tested for a lower magnetic state in r²SCAN, but in the hybrids only at saddles with a narrow gap. \"HSE06, relaxed\" is no single point, but has each structure converged again in HSE06. At each charge DFT relaxed starting structures about the site, and for a full shell that stayed there a learned potential proposed more. The lowest form at the site was taken, which needn't be the lowest in the cell. Where hops were searched, it then settled, step by step, into any lower minimum that it reaches with its electrons kept, either over less than 0.2 eV or, if that minimum is no hop away, by a way no higher than its lowest hop. Values are for the settled form unless they say otherwise. A vacancy lies at that O site of the perfect film which is left over when all O are matched to those by the least movement, so it can move while trapped electrons stay on some of the same metals. An ionised one often settles at another site, and its main level then includes that move. Annealing, which wasn't done, would let an ionised one find lower sites and the glass close up further about it, and so raise its levels. A formation energy has the Fermi level at the conduction edge, counts O from ½O₂ and H from ½H₂ at rest, and has Kumagai and Oba's correction for a charge's images. A level (q/q′) is the Fermi level at which those charges tie. Levels are counted from the same method's conduction edge in the perfect cell, with its atoms at rest, so a negative one is in the gap and a positive one in the band. That edge is at Γ, from a 2×2×2 mesh. Electrons that spread over more than a quarter of the atoms are the band's, and give no value. Atoms' shares and charges, lengths and harmonic wavenumbers are r²SCAN's. A free energy adds the ideal gas and three modes for each atom that comes or goes, and no other change in the film's vibrations or edges. To see whether the glass itself had relaxed, each full shell's form was undone, with any missing O put back in the best of up to 25 holes. A form one hop away wasn't, and may include such a gain. It's the end of one of the lowest few hops, and others may end lower. In, Ga and Zn count as bonded to O within 2.65, 2.35 and 2.5 Å, and to H within 2.45, 2.2 and 2.25. A bond to O is broken or made if it passes that by 0.15 Å on both sides. Coordinates are in Å from the O, the vacant site, the H or the middle of two H.", "film's_making": "The film is modelled by 8 cubic, periodic and stoichiometric cells of 180 atoms, with no surface and no hydrogen of their own. A learned potential cooled each from a melt, at 10 K/ps from 1,900 to 700 K, at no pressure. r²SCAN relaxed the cells to zero pressure, though a cube keeps a shear stress of about 1 GPa, and aged them: it put a vacancy (neutral, and +2) or a proton at each O, or a hydride beside each metal atom, relaxed, undid that and relaxed again, and kept any form that was over 0.04 eV lower with no O–O or metal–metal bond. A wider search can still find lower ones. A sputtered or ALD film isn't made so, and its structure may differ.", "known_errors": "At 34 sites r²SCAN's search was repeated with twice the effort and another seed. Of their 60 forms, 49 kept their energy within 0.05 eV. Seven came out lower, by up to 0.4 eV (about 30% of r²SCAN's gap), and four higher, by up to 0.75. Forms in five compositions were relaxed again in cells eight times as large, in r²SCAN at the lower cutoff and with no new search. Some bare vacancies then gave their electrons to the band, and fell by 0.4 to 1.5 eV (30% of r²SCAN's gap or more), so the small cell can hold forms that a film wouldn't. They were all three neutral ones whose filled level lay within 0.3 eV of the conduction edge, three of 13 from there to 0.7, and seven of nine at +1 within 0.6, but none of 13 deeper forms. With electrons kept at the defect, 39 levels moved by 0.05 eV (root mean square; 4% of that gap), and 81 formation energies by 0.06, but 20 others, in which more than five atoms move over 0.5 Å, by 0.18 (15%). At the same structures, 16 r²SCAN levels differed in VASP by 0.04 eV, and 40 formation energies by 0.07 (root mean squares; 3 and 5% of the gap). From each method's conduction edge, 29 levels lay on average 0.57 eV higher in r²SCAN than in the RPA with G₀W₀'s edge, and 0.40 higher in HSE06 (19 and 14% of G₀W₀'s gap). DD-PBE0's and HISS's differed from the RPA's by 2 and 5% of it (root mean squares), though their gaps are 17% wider. Where the ionised vacancy barely stays at its site, how far it settles depends on the search. ", "lab_check": "We found no measured thermodynamic level or formation energy of this defect in an amorphous film, so those and their trends with composition are unchecked. In crystalline ZnO, each method makes the vacancy deep, with no stable +1 charge, as is observed. Its filled level's depth there was 32% (1.0 eV) less than its absorption peak's energy in HSE06, which misses our bar of 0.8 eV, and 9 to 11% less in DD-PBE0 and HISS. With no bar set, 53 neutral vacancies' filled levels in amorphous InGaZnO₄ were compared with the mean optical depths of states in two sorts of transistor, which were put down to vacancies only by comparison with DFT. On average HSE06's were 17 and 31% too shallow, DD-PBE0's 36 and 13% too deep, and HISS's within 15%. HSE06's gap of amorphous InGaZnO₄ is 21% under measured ones, and DD-PBE0's and HISS's are 8 to 9% over.", "cell": {"atoms": "In12 Ga60 O108", "side_Å": 13.06, "film's_density_g/cm³": 5.5}, "site": "cell 3, site 95 (Ga3), an O that was chosen at random, apart from its cell's others", "that_O_in_the_perfect_film": {"its_metals_(and_how_many_O_each_has)": "Ga at 1.84 Å (4 O), Ga at 1.84 Å (4 O), Ga at 1.92 Å (5 O)", "Bader_charge_e": -1.32, "electron's_potential_energy_over_the_mean_at_O_eV": -0.75, "atoms_within_3.5_Å_xyz": "O 0.00 0.00 0.00; Ga -0.88 1.48 -0.65; Ga 1.52 -0.20 1.02; Ga -0.96 -1.60 -0.44; O -2.59 -0.71 0.36; O 0.53 -2.03 -1.76; O 0.92 -1.00 2.54; O -1.36 2.52 0.83; O 2.83 -1.01 -0.05; O -2.27 0.99 -1.86; O 1.77 0.49 -2.50; O 0.00 2.62 -1.78; O -0.85 -2.96 0.82; O 2.72 1.19 1.23; Ga 2.29 -1.52 -1.81; O -1.88 -2.05 -1.98"}, "cell's_gap_eV": {"r²SCAN": 2.07, "HSE06": 3.22, "DD-PBE0": 4.42, "HISS": 4.27, "HSE06, relaxed": 3.26}, "calculated_static_permittivity_in_the_correction": 11.8, "charges": [{"charge": "+2", "starting_structures": "29, of which 13 went to another place or bonding", "has_settled_at_another_O_site": {"its_metals_(and_how_many_O_each_has)": "Ga at 1.85 Å (4 O), Ga at 2.02 Å (5 O), Ga at 2.03 Å (5 O)", "Bader_charge_e": -1.33, "electron's_potential_energy_over_the_mean_at_O_eV": 0.23}, "from_the_chosen_site_Å": 2.71, "film's_change": {"furthest_move": "O by 2.57 Å", "move_over_0.5_Å": "3 O and 2 Ga", "bonds_broken": "3 Ga–O", "bonds_made": "3 Ga–O"}, "atoms_within_3.5_Å_xyz": "O -1.50 -0.77 -0.94; Ga -1.37 1.06 -1.39; O -1.35 2.00 0.24; O 2.45 0.57 -0.39; Ga 2.04 -1.18 -1.00; O 0.24 1.68 -2.15; O 1.69 -2.17 0.47; O 0.89 -1.31 -2.40; Ga 1.71 2.15 -1.03; Ga -0.79 -1.94 -2.25; Ga -2.10 1.42 1.81; O 0.48 -1.58 2.70; Ga -2.85 -1.47 0.22; O -2.91 -0.24 1.56; O 1.29 3.20 0.46; O -0.90 1.13 3.17; In -0.13 -3.26 1.22", "formation_energy_eV": {"r²SCAN": 3.43, "HSE06": 3.68, "DD-PBE0": 4.7, "HISS": 4.66, "HSE06, relaxed": 3.73}, "of_which_the_images'_correction_in_r²SCAN_eV": 0.44, "formation_energy_at_the_chosen_site,_before_it_settles_eV": {"r²SCAN": 5.43, "HSE06": 5.89, "DD-PBE0": 7.02, "HISS": 7.33, "HSE06, relaxed": 5.92}}, {"charge": "+1", "starting_structures": "4, of which 1 gave electrons to the conduction band", "trapped_electrons": {"of_the_highest_filled_level": "Ga with 3 O has 33% (and gains 0.54 e), Ga with 4 O has 8% (and gains 0.13 e)", "closest_of_those_metals": "Ga–Ga at 3.31 Å, against 3.38 in the perfect film"}, "film's_change": {"furthest_move": "O by 1.11 Å", "move_over_0.5_Å": "2 O", "bonds_broken": "1 Ga–O", "bonds_made": "1 Ga–O"}, "trapped_electrons'_Kohn–Sham_level_eV": {"r²SCAN": -1.5, "HSE06": -2.12, "DD-PBE0": -3.18, "HISS": -2.78, "HSE06, relaxed": -2.1}, "formation_energy_eV": {"r²SCAN": 5.5, "HSE06": 5.66, "DD-PBE0": 6.28, "HISS": 6.56, "HSE06, relaxed": 5.69}, "of_which_the_images'_correction_in_r²SCAN_eV": 0.13}, {"charge": "0", "starting_structures": "31", "trapped_electrons": {"of_the_highest_filled_level": "Ga with 3 O has 21% (and gains 0.70 e), Ga with 4 O has 16% (and gains 0.51 e)", "closest_of_those_metals": "Ga–Ga at 2.65 Å, against 3.38 in the perfect film"}, "film's_change": {"furthest_move": "O by 0.76 Å", "move_over_0.5_Å": "1 O", "bonds_broken": "1 Ga–O"}, "atoms_within_3.5_Å_xyz": "Ga -0.70 1.24 -0.41; Ga 1.31 0.04 0.83; O -1.91 -0.42 0.51; Ga -0.96 -1.75 -0.47; O 0.51 -1.90 -1.73; O 0.88 -0.93 2.41; O 2.75 -0.89 -0.06; O -1.31 2.51 0.88; O -2.20 0.95 -1.83; O -0.05 2.55 -1.69; O 1.78 0.50 -2.51; Ga 2.31 -1.44 -1.80; O 2.73 1.21 1.31; O -0.88 -3.07 0.80; Ga -0.31 -2.39 2.43; O -1.87 -2.16 -2.01", "trapped_electrons'_Kohn–Sham_level_eV": {"r²SCAN": -1.78, "HSE06": -2.51, "DD-PBE0": -3.58, "HISS": -3.19, "HSE06, relaxed": -2.54}, "formation_energy_eV": {"r²SCAN": 4.32, "HSE06": 4.15, "DD-PBE0": 4.27, "HISS": 4.63, "HSE06, relaxed": 4.15}, "a_lower_form_one_hop_away": {"hop": "the vacancy moves", "barrier_in_r²SCAN_eV": 1.02, "formation_energy_eV": {"r²SCAN": 3.74, "HSE06": 3.58, "DD-PBE0": 3.68, "HISS": 4.01, "HSE06, relaxed": 3.56}}}], "level_(+2/0)_from_the_conduction_edge_eV": {"r²SCAN": 0.44, "HSE06": 0.24, "DD-PBE0": -0.22, "HISS": -0.01, "HSE06, relaxed": 0.21}, "that_level_with_the_lower_forms_one_hop_away_eV": {"r²SCAN": 0.16, "HSE06": -0.05, "DD-PBE0": -0.51, "HISS": -0.33, "HSE06, relaxed": -0.09}, "stable_charge_at_the_conduction_edge,_before_any_hop": {"r²SCAN": "+2", "HSE06": "+2", "DD-PBE0": "0", "HISS": "0", "HSE06, relaxed": "+2"}, "those_methods_agree_on_it": false, "levels_with_every_charge_at_the_chosen_site_eV": {"(+2/0)": {"r²SCAN": -0.56, "HSE06": -0.87, "DD-PBE0": -1.37, "HISS": -1.35, "HSE06, relaxed": -0.88}, "(+2/+1)": {"r²SCAN": 0.07, "HSE06": -0.23, "DD-PBE0": -0.74, "HISS": -0.77, "HSE06, relaxed": -0.23}, "(+1/0)": {"r²SCAN": -1.19, "HSE06": -1.51, "DD-PBE0": -2.01, "HISS": -1.93, "HSE06, relaxed": -1.54}}, "correlation_energy_U_there,_the_second_electron's_level_less_the_first's_eV": {"r²SCAN": -1.25, "HSE06": -1.28, "DD-PBE0": -1.27, "HISS": -1.17, "HSE06, relaxed": -1.31}, "notes": ["At charge +2, a plain relaxation, as the O left it, took the vacancy to another site, and lower than its form at the chosen site settled, so it settled from there instead.", "In HSE06 and relaxed HSE06, the other charge is the stable one after that hop."], "note_on_the_runs": "A run of rough relaxations has up to four, with the time of all and the steps of the longest.", "run_times": ["rough r²SCAN relaxations of a search, in our DFT code, 43 runs (179 to 180 atoms): 92 to 2,665 s each on 4 vCPUs (AMD EPYC, Intel Xeon).", "relaxations with a learned potential, and not DFT, 2 runs (179 atoms): 7 to 8 s each on one shared H100.", "r²SCAN relaxation and single point, in our DFT code, 5 runs (179 to 180 atoms): 192 to 754 s each on 8 vCPUs (AMD EPYC, Intel Xeon).", "single points in HSE06, DD-PBE0, HISS, with the search for lower states, in our DFT code, 5 runs (179 to 180 atoms): 42 to 136 s each on one H100.", "HSE06 relaxation and single point, in our DFT code, 5 runs (179 to 180 atoms): 22 to 57 s each on one H100.", "the molecule O₂ in each method, in our DFT code (2 atoms): 52 s on one H200.", "r²SCAN force constants by finite differences, in our DFT code (180 atoms): 268 s on 8 vCPUs (AMD EPYC).", "single points in r²SCAN, HSE06, DD-PBE0, HISS, with the search for lower states, in our DFT code (180 atoms): 137 s on one H100.", "single points in HSE06, with the search for lower states, in our DFT code (180 atoms): 44 s on one H100."]}